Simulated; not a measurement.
{"film": "amorphous In–Ga oxide (In:Ga = 1:1)", "defect": "one added H", "method": "Plane-wave PAW DFT in VASP 6.6.1, with the potentials In_d, Ga_d_GW, Zn, O and H, at 450 eV, in a periodic amorphous cell of about 72 metal atoms, made self-consistent at the one k-point (¼, ¼, ¼). Each run begins with a rough one in PBEsol, which in a charged cell gives a BRMIX warning, as it starts from neutral atoms. Every run is a single point at a structure that r²SCAN relaxed in our DFT code, in a cell that a learned potential had quenched. A defect's structure is a minimum from a search about one site. It needn't be the lowest there, nor its charge the stable one. The cell has one defect for about 100 O, and a uniform background cancels any charge. Its O are matched to the perfect film's by the least movement, which also names any vacant site, and a distance from the defect is from the nearest of that site and its H. r²SCAN and LAK are meta-GGAs, and HSE06 is a screened hybrid. A shift is a core electron's binding energy, as XPS sees it, less its element's mean in the perfect cell. An initial-state shift has no hole, and is that of the depth of r²SCAN's 1s level, for the metals too. A shift with the hole comes from the cost in total energy of taking an electron from one atom's O 1s, In 3d, Ga 2p or Zn 2p shell and out of the cell, while the valence electrons relax, without spin, and the atoms and the other core electrons are held. That cost less the 1s level's depth is set against its mean over eight O, or two atoms of that metal, drawn at random from the perfect cell, and the difference is added to the initial-state shift. A defect's cell is aligned with the perfect one on the levels of the half of the atoms that lie furthest from the defect. The atoms described are any hydroxyl's O, the nearest metal to any H on metal and, where electrons are trapped, the nearby metal or pair of metals whose spheres gain most s electrons in r²SCAN. Beside an H, those must also match the metals that hold the electrons in our DFT code. If that leaves no O or no metal, the most changed one is added, which is that within 4 Å whose 1s level the defect moves most, up or down. In, Ga and Zn count as bonded to O within 2.65, 2.35 and 2.5 Å, and to H within 2.45, 2.2 and 2.25, and H to O within 1.3.", "film's_making": "The film is modelled by 8 cubic, periodic and stoichiometric cells of 180 atoms, with no surface and no hydrogen of their own. A learned potential cooled each from a melt, at 10 K/ps from 1,900 to 700 K, at no pressure. r²SCAN relaxed the cells to zero pressure, though a cube keeps a shear stress of about 1 GPa, and aged them: it put a vacancy (neutral, and +2) or a proton at each O, or a hydride beside each metal atom, relaxed, undid that and relaxed again, and kept any form that was over 0.04 eV lower with no O–O or metal–metal bond. A wider search can still find lower ones. A sputtered or ALD film isn't made so, and its structure may differ.", "known_errors": "An initial-state shift can have the wrong sign beside a defect: in our first 450 or so defects, r²SCAN's hole added 0.4 to 1.0 eV at a hydroxyl, and took 0.3 to 1.0 eV from a metal with trapped electrons, 0.2 ± 0.1 from a hydride's metal and 0.1 ± 0.2 from an O beside a vacancy. Beside a charged defect that was alone, with no free carriers, the shifts would be roughly 0.2 eV higher for each positive charge and lower for each negative one, which can be 100% of them, and that isn't added. The few drawn atoms leave the zero of the shifts with a hole unsure by about 0.04 eV, or 8% of a shift of 0.5 eV. In five defects' cells, a cutoff of 600 eV or four k-points moved r²SCAN's shifts by at most 0.01 eV, or 2% of their mean size. Between gases, such shifts were within about 5% of those of PySCF with all electrons, though each metal had only two or three gases. No larger cell was tried, and no second code has repeated a film.", "lab_check": "Against hydroxyls' measured O 1s shifts in eight crystalline hydroxides and oxyhydroxides, r²SCAN's were 14% (0.16 eV) off on average, mostly too small, which passes our bar of 25%. LAK's and HSE06's were 12% off. In amorphous InGaZnO₄, ZnGa₂O₄ and ZnAl₂O₄, seven separations of O 1s from a metal's line, less the same in that metal's own oxide, were 92% (0.23 eV) off in r²SCAN, which misses that bar, though the sources themselves scatter by 0.1 to 0.3 eV. The shifts of metal–metal bonds in GaSe and InSe had the right sign and were 33% too small, but are too few for a test. No shift at a vacancy or a hydride was checked.", "series": "XPS shifts: added H atoms in amorphous In–Ga oxide (In:Ga = 1:1)", "cell": {"name": "cell 8, site 169", "atoms_with_no_defect": "In36 Ga36 O108", "side_Å": 13.16, "film's_density_g/cm³": 6.02}, "charge": "+1", "hydrogen_is": "a hydroxyl", "atoms_within_4_Å_of_the_defect_or_described_below,_by_their_numbers_in_this_cell,_xyz_in_Å": "H 180: 0.00 0.00 0.00; O 169: 1.02 -0.36 0.26; O 155: -1.11 0.44 -0.38; Ga 54: 0.89 -1.37 1.79; Ga 39: -0.53 1.97 -1.39; O 125: 1.19 1.36 -1.78; In 33: -2.13 0.11 1.40; In 17: 1.82 -0.79 -1.70; O 149: -0.36 -0.29 2.58; In 6: 2.04 1.65 0.41; In 3: -1.69 -1.06 -1.88; O 87: 0.26 2.95 0.14; O 176: -2.52 -1.79 0.39; O 175: 0.10 -1.94 -2.54; O 164: -1.50 0.89 -2.85; O 150: 1.30 2.00 2.48; O 82: 0.14 -3.02 1.66; O 111: 3.44 0.13 -0.39; O 126: 2.12 -2.77 -1.05; O 78: 2.57 -1.08 2.49; Ga 37: 0.29 1.01 3.75", "atoms": [{"line": "O 1s of atom 169", "is": "a hydroxyl's O", "neighbours_(and_how_many_O_each_metal_has)": "Ga at 1.83 Å (4 O), In at 2.16 Å (6 O), In at 2.26 Å (7 O); H at 1.110 Å", "from_the_defect_Å": 1.11, "in_the_perfect_film": "Ga at 1.82 Å (4 O), Ga at 2.01 Å (5 O), In at 2.16 Å (6 O), In at 2.20 Å (7 O)", "moved_from_there_Å": 0.54, "initial-state_shift_in_r²SCAN_eV": 0.41, "of_which_the_change_from_the_perfect_film_eV": 0.46, "shift_with_the_hole_eV": {"r²SCAN": 0.79, "LAK": 0.84, "HSE06": 0.79}}, {"line": "Ga 2p of atom 54", "is": "the most changed metal within 4 Å", "neighbours": "O at 1.81, 1.83, 1.83 and 1.84 Å; nearest metal Ga at 3.10 Å", "from_the_defect_Å": 2.43, "in_the_perfect_film": "O at 1.81, 1.81, 1.82 and 1.86 Å; nearest metal Ga at 2.82 Å", "moved_from_there_Å": 0.09, "initial-state_shift_in_r²SCAN_eV": 0.15, "of_which_the_change_from_the_perfect_film_eV": 0.25, "shift_with_the_hole_eV": {"r²SCAN": 0.22, "LAK": 0.19, "HSE06": 0.23}}], "other_atoms_within_4_Å": {"columns": "the atom (and its neighbours), its distance from the defect in Å, its initial-state shift in r²SCAN, and the change in that from the perfect film, in eV", "rows": ["O 155 (In2Ga) 1.26 0.13 0.59", "Ga 39 (5 O) 2.47 -0.28 0.13", "O 125 (In3Ga) 2.54 -0.54 -0.08", "In 33 (5 O) 2.55 -0.11 0.23", "In 17 (6 O) 2.61 -0.45 0.08", "O 149 (InGa2) 2.62 0.13 0.02", "In 6 (7 O) 2.66 -0.14 0.07", "In 3 (6 O) 2.74 0.47 0.16", "O 87 (In2Ga2) 2.97 -0.13 -0.04", "O 176 (In3Ga) 3.12 0.13 0.09", "O 175 (In3Ga) 3.20 0.34 0.03", "O 164 (InGa3) 3.34 -0.20 -0.02", "O 150 (In3Ga) 3.44 -0.26 0.00", "O 82 (InGa2) 3.45 0.53 -0.02", "O 111 (In3Ga) 3.46 0.04 0.58", "O 126 (In2Ga) 3.64 -0.26 0.04", "O 78 (InGa2) 3.74 0.63 0.55", "Ga 37 (5 O) 3.89 0.13 -0.01"]}, "initial-state_shifts_in_r²SCAN_of_the_cell's_107_O_other_than_a_hydroxyl's": {"mean_change_from_the_perfect_film_of_the_12_within_4_Å_eV": 0.14, "greatest_eV": {"here": 0.91, "at_the_same_sites_in_the_perfect_film": 0.91}, "number_over_+0.8_eV": {"here": 3, "at_the_same_sites_in_the_perfect_film": 3}}, "rough_addition_to_the_shifts_beside_the_defect_if_it_were_alone,_with_no_background_or_free_carriers,_as_a_point_charge_in_the_film's_calculated_static_permittivity_eV": 0.2, "mean_seconds_for_one_hole_on_16_vCPUs,_with_the_last_two_starting_from_r²SCAN's_orbitals": {"the start in PBEsol": 336, "r²SCAN": 434, "LAK": 666, "HSE06": 3080}, "run_times": ["r²SCAN ground state, with core levels and field gradients, in VASP, 2 runs (180 to 181 atoms): 702 to 704 s each on 16 vCPUs (AMD EPYC).", "single points with a core hole in r²SCAN, then LAK, then HSE06, in VASP, 2 runs (181 atoms): 3,727 to 5,308 s each on 16 vCPUs (AMD EPYC).", "LAK ground state, with core levels and field gradients, in VASP (181 atoms): 718 s on 16 vCPUs (Intel Xeon).", "HSE06 ground state, with core levels and field gradients, in VASP (181 atoms): 3,652 s on 16 vCPUs (Intel Xeon)."]}